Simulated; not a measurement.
{"formula": "Cu2Hg2SF6", "space_group": "Fd-3m", "property": "infrared spectrum", "method": {"name": "PBEsol+U (U = 7 eV on Cu), from the harmonic vibrations at Γ and the Born charges", "program": "dft", "known_error": "In our tests of r²SCAN on 200 measured infrared and Raman lines of 41 crystals, half of the frequencies were within 1.6% and nine in ten within 7%, soft ones worst, but no intensity was compared with a measurement; none of those tests was on a magnet or was in PBEsol+U."}, "notes": ["By symmetry, the optical modes are 4Ag + 5Bg + 6Eg, seen in Raman spectra alone; 10Au + 11Eu, seen in infrared spectra alone; and 10Bu, seen in neither.", "Only a few kinds of bond are examined in naming a mode's motion, so it may also stretch others.", "The lines are at their harmonic, transverse frequencies, and a negative one is imaginary. Stability away from Γ wasn't calculated. Intensities are areas, averaged over directions and for a mole of the formula as it's written. A relative one has the largest as 100, and is null where symmetry forbids the line. Brackets give the direction of the field that is absorbed. Only the main shares of the kinetic energy are given.", "HSE06, or a U, can also open a gap in a crystal that is really a metal, and an insulator's response then doesn't apply to it.", "The remaining notes are on the crystal's structure and ground state.", "Without a U, r²SCAN can turn an insulating oxide or halide with moments into a metal.", "r²SCAN can give a metal moments that are too large, or that the real one lacks, and can choose the wrong order."], "caution": "Some of these results are doubtful; see the notes after them.", "values": {"infrared_active_lines": 21, "strongest_line_cm-1": null, "as_calculated_for_the_unstable_structure": {"strongest_line_cm-1": 234, "its_intensity_km_per_mol": 475, "total_intensity_km_per_mol": 2261, "highest_polar_longitudinal_frequency_cm-1": 480, "lines": [{"frequency_cm-1": -26, "symmetry": "Eu (⊥ c)", "relative_intensity": 1, "raman_active": false, "kinetic_energy": "Hg 98%"}, {"frequency_cm-1": -19, "symmetry": "Bu", "relative_intensity": null, "raman_active": false, "kinetic_energy": "Hg 99%"}, {"frequency_cm-1": 44, "symmetry": "Au (∥ c)", "relative_intensity": 8, "raman_active": false, "kinetic_energy": "Hg 65%, Cu 19%"}, {"frequency_cm-1": 53, "symmetry": "Eu (⊥ c)", "relative_intensity": 21, "raman_active": false, "kinetic_energy": "Hg 62%, Cu 19%, F 17%"}, {"frequency_cm-1": 57, "symmetry": "Bu", "relative_intensity": null, "raman_active": false, "kinetic_energy": "Hg 97%"}, {"frequency_cm-1": 60, "symmetry": "Au (∥ c)", "relative_intensity": 3, "raman_active": false, "kinetic_energy": "Hg 91%"}, {"frequency_cm-1": 70, "symmetry": "Au (∥ c)", "relative_intensity": 4, "raman_active": false, "kinetic_energy": "Hg 60%, Cu 20%"}, {"frequency_cm-1": 71, "symmetry": "Eu (⊥ c)", "relative_intensity": 5, "raman_active": false, "kinetic_energy": "Hg 59%, Cu 21%"}, {"frequency_cm-1": 82, "symmetry": "Eg", "relative_intensity": null, "raman_active": true, "kinetic_energy": "F 100%"}, {"frequency_cm-1": 104, "symmetry": "Eu (⊥ c)", "relative_intensity": 0, "raman_active": false, "kinetic_energy": "Cu 60%, F 39%"}, {"frequency_cm-1": 117, "symmetry": "Bu", "relative_intensity": null, "raman_active": false, "kinetic_energy": "Cu 76%, F 24%"}, {"frequency_cm-1": 125, "symmetry": "Ag", "relative_intensity": null, "raman_active": true, "kinetic_energy": "F 100%"}, {"frequency_cm-1": 129, "symmetry": "Bu", "relative_intensity": null, "raman_active": false, "kinetic_energy": "F 67%, Cu 31%"}, {"frequency_cm-1": 136, "symmetry": "Au (∥ c)", "relative_intensity": 8, "raman_active": false, "kinetic_energy": "F 50%, Cu 46%"}, {"frequency_cm-1": 139, "symmetry": "Eu (⊥ c)", "relative_intensity": 22, "raman_active": false, "kinetic_energy": "Cu 55%, F 43%"}, {"frequency_cm-1": 145, "symmetry": "Bg", "relative_intensity": null, "raman_active": true, "kinetic_energy": "F 100%"}, {"frequency_cm-1": 154, "symmetry": "Eg", "relative_intensity": null, "raman_active": true, "kinetic_energy": "F 99%"}, {"frequency_cm-1": 156, "symmetry": "Ag", "relative_intensity": null, "raman_active": true, "kinetic_energy": "F 100%"}, {"frequency_cm-1": 166, "symmetry": "Bu", "relative_intensity": null, "raman_active": false, "kinetic_energy": "F 51%, Cu 47%"}, {"frequency_cm-1": 170, "symmetry": "Au (∥ c)", "relative_intensity": 15, "raman_active": false, "kinetic_energy": "F 60%, Cu 38%"}, {"frequency_cm-1": 181, "symmetry": "Bu", "relative_intensity": null, "raman_active": false, "kinetic_energy": "Hg 99%"}, {"frequency_cm-1": 187, "symmetry": "Bg", "relative_intensity": null, "raman_active": true, "kinetic_energy": "F 100%"}, {"frequency_cm-1": 191, "symmetry": "Eu (⊥ c)", "relative_intensity": 25, "raman_active": false, "kinetic_energy": "F 73%, Cu 26%"}, {"frequency_cm-1": 199, "symmetry": "Eg", "relative_intensity": null, "raman_active": true, "kinetic_energy": "F 100%"}, {"frequency_cm-1": 204, "symmetry": "Au (∥ c)", "relative_intensity": 6, "raman_active": false, "kinetic_energy": "F 57%, Cu 41%"}, {"frequency_cm-1": 211, "symmetry": "Eu (⊥ c)", "relative_intensity": 8, "raman_active": false, "kinetic_energy": "F 74%, Cu 25%"}, {"frequency_cm-1": 214, "symmetry": "Bu", "relative_intensity": null, "raman_active": false, "kinetic_energy": "F 63%, Cu 37%"}, {"frequency_cm-1": 215, "symmetry": "Au (∥ c)", "relative_intensity": 26, "raman_active": false, "kinetic_energy": "F 82%, Cu 18%", "motion": "stretches Cu–F"}, {"frequency_cm-1": 223, "symmetry": "Bg", "relative_intensity": null, "raman_active": true, "kinetic_energy": "F 96%"}, {"frequency_cm-1": 234, "symmetry": "Eu (⊥ c)", "relative_intensity": 100, "raman_active": false, "kinetic_energy": "F 68%, Cu 30%", "motion": "stretches Cu–F"}, {"frequency_cm-1": 257, "symmetry": "Eg", "relative_intensity": null, "raman_active": true, "kinetic_energy": "F 95%", "motion": "stretches Cu–F"}, {"frequency_cm-1": 265, "symmetry": "Ag", "relative_intensity": null, "raman_active": true, "kinetic_energy": "F 100%", "motion": "stretches Cu–F"}, {"frequency_cm-1": 272, "symmetry": "Bu", "relative_intensity": null, "raman_active": false, "kinetic_energy": "Cu 59%, F 39%", "motion": "stretches Cu–F"}, {"frequency_cm-1": 275, "symmetry": "Au (∥ c)", "relative_intensity": 37, "raman_active": false, "kinetic_energy": "Cu 59%, F 38%", "motion": "stretches Cu–F"}, {"frequency_cm-1": 275, "symmetry": "Bu", "relative_intensity": null, "raman_active": false, "kinetic_energy": "F 85%, Cu 15%"}, {"frequency_cm-1": 349, "symmetry": "Eg", "relative_intensity": null, "raman_active": true, "kinetic_energy": "S 94%"}, {"frequency_cm-1": 351, "symmetry": "Bg", "relative_intensity": null, "raman_active": true, "kinetic_energy": "S 96%"}, {"frequency_cm-1": 368, "symmetry": "Eu (⊥ c)", "relative_intensity": 69, "raman_active": false, "kinetic_energy": "F 86%", "motion": "stretches Cu–F"}, {"frequency_cm-1": 384, "symmetry": "Ag", "relative_intensity": null, "raman_active": true, "kinetic_energy": "F 100%", "motion": "stretches Cu–F"}, {"frequency_cm-1": 399, "symmetry": "Eu (⊥ c)", "relative_intensity": 9, "raman_active": false, "kinetic_energy": "S 81%"}, {"frequency_cm-1": 403, "symmetry": "Au (∥ c)", "relative_intensity": 0, "raman_active": false, "kinetic_energy": "S 84%"}, {"frequency_cm-1": 452, "symmetry": "Au (∥ c)", "relative_intensity": 40, "raman_active": false, "kinetic_energy": "F 64%, Cu 35%", "motion": "stretches Cu–F"}, {"frequency_cm-1": 459, "symmetry": "Eu (⊥ c)", "relative_intensity": 70, "raman_active": false, "kinetic_energy": "F 67%, Cu 31%", "motion": "stretches Cu–F"}, {"frequency_cm-1": 459, "symmetry": "Bg", "relative_intensity": null, "raman_active": true, "kinetic_energy": "F 100%", "motion": "stretches Cu–F"}, {"frequency_cm-1": 461, "symmetry": "Eg", "relative_intensity": null, "raman_active": true, "kinetic_energy": "F 100%", "motion": "stretches Cu–F"}, {"frequency_cm-1": 463, "symmetry": "Bu", "relative_intensity": null, "raman_active": false, "kinetic_energy": "F 70%, Cu 30%", "motion": "stretches Cu–F"}]}}, "structure": {"origin_choice": 2, "cell": {"a": 10.74}, "sites": [["Cu", "16c", 0, 0, 0], ["Hg", "16d", 0.5, 0.5, 0.5], ["S", "8b", 0.375, 0.375, 0.375], ["F", "48f", 0.3174, 0.125, 0.125]], "relaxed_in": "r²SCAN", "starting_structure": "a measured one from the Crystallography Open Database"}, "ground_state": {"method": "r²SCAN", "program": "dft", "energy_above_hull_meV_per_atom": 7, "magnetic_order": "ferromagnetic", "kind_of_order_is_decided_in_this_method": false}, "notes_on_the_results": {"notes": ["Those differ slightly, which adds to the error of any difference between the runs, and can by itself fail a check.", "In r²SCAN the gap is under 0.3 eV, so the crystal was relaxed again in PBEsol+U, with a U of 7 eV on Cu. These results are for that crystal, and the structure that is given is the one from which it began. The new cell is 0.9% larger, with the space group I4_1/a, and its gap on the k-mesh is 2.22 eV. Any axes, sites and symmetries in these results are that group's.", "No line or strength counts as a value, since the structure is unstable.", "The Born charges, as means over directions and each element's atoms, are 2.28 for Cu, 1.89 for Hg, −0.51 for S and −1.31 for F. A line's dipole needn't follow from the mean Born charges, since their principal values run from 1.73 to 2.70 for Cu and from −1.67 to −1.05 for F.", "An imaginary frequency means that in PBEsol+U the crystal would distort along that vibration.", "The crystal has no gap in r²SCAN, and a separate run found one of 2.61 eV in HSE06. That gap is from a start with the d or f orbitals filled another way, which ends 120 meV per atom below the usual start, with no atom moved. That gap is without spin–orbit coupling, which could narrow or close it. A run from such a start needn't keep the magnetic order.", "The remaining notes are on the crystal's structure and ground state.", "The magnetic order is undecided, since the lowest states are too close to rank with confidence.", "The Cu ions lie on a symmetry axis and, by a rough count from the net moment, may have their d level partly filled, and no run started from a Jahn–Teller distortion that alternates from ion to ion. So r²SCAN could have missed a gap that needs such a distortion, or an order of the orbitals or charges."]}, "run_times": {"this_property": ["PBEsol+U single point, 2 runs (22 atoms, 3×3×3 k-mesh, spin-polarised): 15 to 23 s each on 4 vCPUs (AMD EPYC).", "PBEsol+U search for the lowest filling of the orbitals, 3 runs (22 atoms, 2×2×2 k-mesh, spin-polarised, light settings): 13 s to 3.1 min each on 4 vCPUs (AMD EPYC), summing to 5.0 min.", "PBEsol+U single point, 8 runs (22 atoms, spin-polarised): from 11 s (16 k-points, light settings) to 60 s (3×3×3 k-mesh) on 4 vCPUs (AMD EPYC), summing to 2.8 min.", "PBEsol+U single point (22 atoms, 5×5×5 k-mesh, spin-polarised): 13 s on 16 vCPUs (AMD EPYC).", "PBEsol+U relaxation (22 atoms, 3×3×3 k-mesh, spin-polarised, 7 steps): 27 s on 4 vCPUs (AMD EPYC).", "PBEsol+U relaxation (22 atoms, 3×3×3 k-mesh, spin-polarised, 7 steps): 13 s on 16 vCPUs (AMD EPYC).", "PBEsol+U single point with band energies, 2 runs (22 atoms, 5×5×5 k-mesh, spin-polarised): 9 s (bands at 3 k-points) and 21 s (bands at 53 k-points) on 16 vCPUs (AMD EPYC).", "PBEsol+U DFPT Γ-point phonons, permittivity and Born charges with their ground state (22 atoms, 4×4×4 k-mesh, further k-points of its own for the field's response, spin-polarised): 2.7 min on 16 vCPUs (AMD EPYC).", "Together these used 93 vCPU-minutes."]}}